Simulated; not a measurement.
{"material": "amorphous SiO₂/largely crystalline HfO₂ with an oxide layer of 50% Ac and 50% Hg", "family": "dipole layers between amorphous silica and largely crystalline hafnia", "design": {"dopant": "Hg", "codopant": "Ac", "share": 50}, "added_cations_1e14_per_cm2": {"Ac": 3.63, "Hg": 3.63}, "method": "Learned potentials made this structure. NEP89 quenched the two films, and PET-MAD relaxed them, and then, with every mass set to 25 u, melted the middle of the stack at 5000 K, held it at 3200 K for 4.5 ps, cooled it to 1400 K in 9 ps and then to 100 K, and relaxed it. r²SCAN at 500 eV (PAW, Γ point, dipole correction) then relaxed it for up to 12 steps, towards 0.12 eV/Å. Atoms tagged 0 stayed where the potentials put them, and those tagged 2 moved as one body. The undoped stacks' and crystalline oxides' values were calculated beforehand in the DFT code, with the same PAW files. A threshold shift is the vacuum step of a blank, which is the same stack with a layer of HfO₂, less this stack's.", "check_against_measurements": "This method missed its check: for six elements, differences between mean shifts were 0.32 V off, where 0.25 was allowed and predicting no change gives 0.44. That supports a large change's direction, and not its size. The other quantities are unchecked. No measured shift was compared for Ac. No measured shift was compared for Hg.", "limits": "There is no silicon channel, gate metal or fixed charge, and the layer was put at the interface by hand. The potentials have no explicit long-range electrostatics. PET-MAD's energies favour large dipoles more than r²SCAN's do, so it probably exaggerates differences between layers. The slab's free faces can set its gap. The melt's height is fixed by an assumed volume for each oxide, which the added thickness mostly repeats.", "note": "This is one small glass. Its step scatters from glass to glass by 0.6 to 1.2 V, depending on the layer, so only the mean of many is a prediction. A state's shares are as the DFT code divides it among the atoms, and another division would give other shares.", "zero_of_the_shifts": "The blank only adds HfO₂ to HfO₂, which should shift nothing, yet its vacuum step lies 0.26 ± 0.05 V from that of the stack with no layer, for an unknown cause. So the zero of these shifts is unsure by about that much, and those from the blank were mostly more negative than the measured ones.", "r2SCAN": {"vacuum_step_hafnia_less_silica_eV": -0.417, "slab_gap_eV": 1.868, "highest_filled_state_shares": {"O": 0.95, "Si": 0.0, "Hf": 0.05, "Hg": 0.0, "Ac": 0.0}, "lowest_empty_state_shares": {"O": 0.49, "Si": 0.02, "Hf": 0.03, "Hg": 0.45, "Ac": 0.02}, "threshold_shift_V": -1.285, "largest_force_left_eV_per_angstrom": 0.901, "dopants": {"Ac": {"effective_coordination_number": 5.14, "oxygen_bond_angstrom": 2.487, "share_of_its_oxygens_on_Si": 0.33, "share_of_its_oxygens_on_Hf": 0.71}, "Hg": {"effective_coordination_number": 2.26, "oxygen_bond_angstrom": 2.041, "share_of_its_oxygens_on_Si": 0.5, "share_of_its_oxygens_on_Hf": 0.38}}, "Si_O_Si_bridges": 44, "oxygens_on_one_Si": 9, "O_O_bonds": 0}, "structure_from_the_learned_potentials": {"cell_angstrom": [10.5, 10.5, 29.0], "elements": "O O O O O Si Si Si Si O Si Si O O O O O O O O Si Si O O Si Si O O O O Si O O Si Si O O Si O O Si Si Si Si O Si O O O O O O Si Si O O O Si O O O O O Si O O O O O Si O O Hf O Hf Hf Hf Hf O O O O O O O O O O O Hf O O O O O O O O O O O O O O Hf Hf Hf O O O O O Hf Hf Hf O O O O O Hf Hf Hf Hf Hf Hf O Hf O Hf Hf O O O O O Hf Hf O O Hf O O O Hg O O O O Hg O O Ac O O O O Ac Hg Hg Ac Ac", "tags": "011010011110010011100101011000111100001111111011100001110000000000111001221111211121211221222121121212211212212121211212122122221122111121222112111111111111111111", "positions_angstrom": [[1.5, 6.109, 8.355], [0.436, 2.162, 11.14], [10.312, 10.26, 11.87], [9.453, 1.032, 5.028], [0.573, 8.74, 13.948], [4.208, 8.184, 6.033], [9.647, 2.476, 5.823], [1.44, 7.748, 14.971], [0.261, 8.76, 12.34], [3.653, 9.518, 10.271], [7.123, 4.142, 9.275], [3.072, 6.487, 8.222], [7.533, 4.379, 7.725], [7.407, 6.865, 11.165], [8.498, 3.562, 5.41], [2.8, 2.696, 7.347], [2.205, 1.248, 9.637], [9.732, 5.238, 12.102], [3.068, 3.388, 10.631], [9.347, 2.106, 7.386], [7.524, 4.675, 6.138], [8.936, 6.252, 11.03], [7.769, 8.031, 7.467], [2.76, 1.498, 12.417], [6.704, 9.218, 7.497], [0.358, 7.206, 8.645], [1.662, 8.572, 18.272], [3.265, 4.152, 5.263], [8.193, 6.123, 5.754], [9.105, 8.671, 5.227], [2.108, 2.061, 11.044], [4.313, 5.047, 12.061], [9.366, 0.559, 9.518], [6.799, 1.763, 10.846], [9.963, 10.041, 5.54], [0.976, 9.902, 5.02], [5.645, 8.907, 6.312], [2.952, 1.328, 8.212], [5.997, 0.361, 10.652], [1.713, 3.544, 13.507], [4.654, 3.955, 10.961], [2.491, 8.396, 10.203], [9.729, 1.028, 11.038], [2.583, 2.268, 13.952], [9.884, 6.652, 9.751], [2.338, 2.895, 5.791], [8.243, 1.522, 11.633], [3.284, 6.983, 9.809], [5.523, 4.448, 9.656], [3.351, 7.867, 7.387], [0.69, 3.065, 5.659], [9.98, 10.101, 7.162], [4.397, 5.188, 5.901], [4.97, 10.188, 9.591], [5.84, 9.059, 8.855], [5.642, 2.716, 11.543], [5.934, 4.643, 5.698], [2.359, 10.478, 5.635], [3.961, 5.355, 7.47], [3.424, 9.337, 5.213], [2.252, 0.192, 7.268], [2.692, 1.472, 5.041], [4.458, 0.77, 8.476], [8.807, 7.499, 6.36], [10.143, 7.243, 7.223], [4.354, 6.725, 5.286], [1.22, 8.518, 9.163], [8.187, 4.858, 10.203], [7.198, 2.5, 9.466], [9.003, 0.622, 7.943], [7.481, 0.161, 7.514], [9.647, 7.692, 11.99], [3.943, 5.048, 23.551], [5.093, 3.297, 23.976], [8.209, 8.833, 19.836], [8.379, 4.479, 16.718], [0.577, 6.906, 18.279], [0.337, 3.481, 18.569], [10.343, 3.306, 23.98], [1.573, 10.278, 20.386], [3.788, 1.021, 17.986], [7.056, 3.064, 16.072], [2.651, 3.304, 23.926], [9.11, 0.042, 19.416], [5.413, 5.048, 22.162], [9.188, 3.105, 19.693], [5.767, 7.034, 16.547], [5.412, 8.55, 22.159], [10.339, 10.305, 23.974], [5.406, 10.299, 18.543], [7.898, 10.304, 23.925], [7.94, 8.554, 21.968], [5.414, 1.551, 22.157], [4.284, 8.49, 18.12], [2.648, 10.301, 23.922], [5.6, 10.151, 16.479], [6.762, 3.36, 20.381], [2.692, 1.556, 21.967], [1.616, 5.053, 18.226], [2.69, 8.555, 21.962], [6.58, 1.501, 18.35], [5.09, 10.3, 23.972], [5.088, 6.798, 23.974], [1.919, 1.251, 14.98], [4.689, 8.562, 15.897], [1.278, 10.306, 22.449], [2.748, 1.442, 19.782], [7.941, 5.052, 21.97], [10.339, 6.802, 23.976], [9.508, 5.269, 18.441], [7.896, 6.807, 23.925], [2.685, 8.682, 15.523], [6.532, 3.3, 22.45], [7.878, 1.547, 19.862], [1.282, 3.307, 22.451], [1.416, 6.808, 20.23], [2.018, 6.485, 14.221], [7.943, 1.556, 21.969], [6.029, 8.605, 14.376], [7.9, 3.304, 23.927], [2.995, 5.011, 19.787], [3.941, 8.549, 23.548], [9.191, 8.553, 23.553], [7.968, 4.874, 19.862], [6.528, 6.8, 22.45], [9.194, 5.052, 23.554], [2.647, 6.805, 23.918], [3.946, 1.55, 23.55], [9.363, 7.855, 18.555], [5.494, 6.784, 18.574], [6.529, 10.301, 22.45], [0.162, 8.555, 22.163], [1.46, 3.394, 20.356], [4.074, 10.258, 20.103], [6.718, 10.309, 20.365], [4.057, 6.842, 20.105], [9.195, 1.555, 23.554], [2.873, 8.611, 19.859], [0.164, 1.559, 22.163], [2.692, 5.05, 21.965], [1.276, 6.804, 22.447], [4.256, 5.272, 18.153], [1.749, 8.311, 11.656], [0.162, 5.054, 22.161], [8.07, 1.3, 16.017], [9.249, 10.204, 16.015], [0.428, 7.447, 16.228], [6.928, 5.021, 18.125], [1.315, 1.76, 18.325], [8.002, 4.541, 13.167], [6.857, 8.662, 18.396], [8.506, 5.884, 15.452], [1.08, 0.027, 16.709], [6.975, 6.713, 20.226], [9.884, 3.179, 16.799], [3.87, 3.182, 19.63], [3.988, 2.766, 14.705], [1.773, 5.392, 12.252], [5.657, 3.81, 13.903], [6.709, 7.797, 12.721], [8.109, 8.107, 16.157], [4.833, 3.077, 17.28]]}, "structure_after_r2SCAN": {"cell_angstrom": [10.5, 10.5, 29.0], "elements": "O O O O O Si Si Si Si O Si Si O O O O O O O O Si Si O O Si Si O O O O Si O O Si Si O O Si O O Si Si Si Si O Si O O O O O O Si Si O O O Si O O O O O Si O O O O O Si O O Hf O Hf Hf Hf Hf O O O O O O O O O O O Hf O O O O O O O O O O O O O O Hf Hf Hf O O O O O Hf Hf Hf O O O O O Hf Hf Hf Hf Hf Hf O Hf O Hf Hf O O O O O Hf Hf O O Hf O O O Hg O O O O Hg O O Ac O O O O Ac Hg Hg Ac Ac", "tags": "011010011110010011100101011000111100001111111011100001110000000000111001221111211121211221222121121212211212212121211212122122221122111121222112111111111111111111", "positions_angstrom": [[1.5, 6.109, 8.355], [0.423, 2.227, 11.068], [10.356, 10.313, 11.801], [9.453, 1.032, 5.028], [0.165, 8.713, 13.848], [4.208, 8.184, 6.033], [9.647, 2.476, 5.823], [0.859, 7.681, 14.952], [0.117, 8.774, 12.234], [3.626, 9.507, 10.264], [7.118, 4.13, 9.269], [3.072, 6.487, 8.222], [7.533, 4.379, 7.725], [7.255, 6.809, 11.236], [8.498, 3.562, 5.41], [2.8, 2.696, 7.347], [2.25, 1.357, 9.651], [9.662, 5.3, 12.062], [3.158, 3.458, 10.749], [9.347, 2.106, 7.386], [7.524, 4.675, 6.138], [8.808, 6.309, 10.954], [7.769, 8.031, 7.467], [2.732, 1.406, 12.375], [6.704, 9.218, 7.497], [0.339, 7.184, 8.646], [0.987, 8.674, 18.146], [3.265, 4.152, 5.263], [8.193, 6.123, 5.754], [9.105, 8.671, 5.227], [2.103, 2.131, 11.082], [4.639, 5.015, 12.211], [9.352, 0.56, 9.508], [6.832, 1.747, 10.862], [9.963, 10.041, 5.54], [0.976, 9.902, 5.02], [5.645, 8.907, 6.312], [2.952, 1.328, 8.212], [5.975, 0.377, 10.66], [1.658, 3.489, 13.193], [4.754, 3.909, 11.017], [2.454, 8.393, 10.225], [9.745, 1.074, 11.004], [2.461, 2.234, 13.859], [9.869, 6.533, 9.702], [2.338, 2.895, 5.791], [8.266, 1.517, 11.632], [3.262, 6.971, 9.832], [5.519, 4.432, 9.683], [3.351, 7.867, 7.387], [0.69, 3.065, 5.659], [9.98, 10.101, 7.162], [4.397, 5.188, 5.901], [4.954, 10.19, 9.596], [5.839, 9.062, 8.862], [5.752, 2.729, 11.628], [5.934, 4.643, 5.698], [2.359, 10.478, 5.635], [3.961, 5.355, 7.47], [3.424, 9.337, 5.213], [2.252, 0.192, 7.268], [2.692, 1.472, 5.041], [4.458, 0.77, 8.476], [8.807, 7.499, 6.36], [10.143, 7.243, 7.223], [4.354, 6.725, 5.286], [1.186, 8.499, 9.181], [8.144, 4.886, 10.186], [7.186, 2.494, 9.472], [9.003, 0.622, 7.943], [7.481, 0.161, 7.514], [9.491, 7.79, 11.736], [3.222, 5.163, 23.461], [4.372, 3.412, 23.886], [7.535, 8.979, 19.794], [7.695, 4.617, 16.768], [-0.116, 7.04, 18.218], [-0.326, 3.566, 18.495], [9.622, 3.422, 23.89], [0.882, 10.399, 20.276], [3.143, 1.101, 17.833], [6.477, 3.334, 15.61], [1.93, 3.42, 23.837], [8.416, 0.168, 19.353], [4.693, 5.163, 22.072], [8.463, 3.226, 19.553], [5.17, 7.096, 16.488], [4.692, 8.665, 22.07], [9.619, 10.421, 23.885], [4.749, 10.399, 18.41], [7.177, 10.419, 23.836], [7.219, 8.669, 21.878], [4.693, 1.666, 22.067], [3.632, 8.607, 18.012], [1.927, 10.417, 23.833], [5.158, 10.083, 16.331], [6.038, 3.443, 20.295], [1.971, 1.672, 21.878], [0.89, 5.165, 18.131], [1.97, 8.67, 21.873], [5.962, 1.606, 18.139], [4.369, 10.416, 23.882], [4.367, 6.914, 23.885], [1.59, 1.313, 14.823], [4.09, 8.566, 15.763], [0.558, 10.422, 22.36], [2.08, 1.522, 19.688], [7.22, 5.168, 21.88], [9.618, 6.918, 23.886], [8.77, 5.434, 18.34], [7.176, 6.922, 23.836], [2.073, 8.612, 15.527], [5.811, 3.416, 22.36], [7.164, 1.661, 19.759], [0.561, 3.422, 22.362], [0.689, 6.928, 20.137], [1.406, 6.37, 14.24], [7.222, 1.671, 21.879], [5.127, 8.474, 14.074], [7.179, 3.419, 23.837], [2.276, 5.127, 19.704], [3.22, 8.665, 23.458], [8.47, 8.668, 23.464], [7.23, 4.949, 19.818], [5.807, 6.915, 22.361], [8.473, 5.168, 23.464], [1.926, 6.92, 23.829], [3.225, 1.665, 23.461], [8.67, 8.022, 18.456], [4.764, 6.916, 18.531], [5.808, 10.417, 22.36], [-0.558, 8.67, 22.074], [0.715, 3.53, 20.256], [3.401, 10.377, 19.972], [6.005, 10.448, 20.248], [3.335, 6.975, 20.031], [8.474, 1.671, 23.465], [2.165, 8.756, 19.774], [-0.557, 1.674, 22.074], [1.971, 5.165, 21.876], [0.556, 6.919, 22.357], [3.54, 5.413, 18.074], [1.667, 8.284, 11.669], [-0.558, 5.17, 22.072], [7.467, 1.495, 15.728], [8.642, 10.399, 15.762], [-0.27, 7.416, 16.107], [6.193, 4.926, 18.048], [0.678, 1.899, 18.176], [8.573, 5.374, 13.728], [6.185, 8.763, 18.363], [7.574, 5.996, 15.343], [0.562, 0.143, 16.519], [6.244, 6.78, 20.11], [9.121, 3.294, 16.703], [3.145, 3.291, 19.53], [3.783, 2.778, 14.628], [1.674, 5.457, 12.155], [5.551, 4.115, 13.866], [6.199, 7.709, 12.63], [7.413, 8.426, 16.222], [4.172, 3.212, 17.205]]}, "run_times": ["melt and quench of 2 cells with the learned potential PET-MAD, 64 runs (162 atoms): 2,187 to 12,971 s each on 4 vCPUs (AMD EPYC, Intel Xeon).", "r²SCAN relaxation, 117 runs (162 atoms): 395 to 4,771 s each on 16 vCPUs (AMD EPYC, Intel Xeon).", "HSE06 single point (162 atoms): 1,364 s on 16 vCPUs (AMD EPYC)."]}